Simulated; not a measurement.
{"formula": "YCuSb2", "space_group": "P4/nmm", "property": "Mössbauer parameters", "of": {"nucleus": "121Sb"}, "method": {"name": "r²SCAN", "program": "dft", "known_error": "In our tests its isomer shifts missed 16 measured ones by 0.5 mm/s on average, and its quadrupole couplings missed 83 measured ones of various elements, three of them Sb's, by 10% in the median."}, "notes": ["The parameters are for atoms at rest. The coupling is eQVzz, for a tabulated quadrupole moment Q of −543 mb (Stone, IAEA, INDC(NDS)-0833, 2021). A site's number counts its element's sites in the structure's order.", "The isomer shift is against InSb, from the density at the nucleus by a straight line that is fitted to measured shifts. In our tests that line put InSb itself at +0.47 mm/s, and not at zero. How well it ranks similar crystals hasn't been tested.", "Spin–orbit coupling is left out, which can move the gradients at and beside Sb. In our tests it moved some heavy elements' by next to nothing, and Bi's in Bi₂Se₃ by over half."], "values": {"sites": {"Sb1": {"isomer_shift_mm_per_s": -1.12, "quadrupole_coupling_mm_per_s": 14.95, "Vzz_1e21_V_per_m2": -34.1, "asymmetry": 0, "Vzz_axis": "along c"}, "Sb2": {"isomer_shift_mm_per_s": 1.53, "quadrupole_coupling_mm_per_s": -1.91, "Vzz_1e21_V_per_m2": 4.35, "asymmetry": 0, "Vzz_axis": "along c"}}, "mean_isomer_shift_mm_per_s": 0.2}, "structure": {"origin_choice": 2, "cell": {"a": 4.256, "c": 10.101}, "sites": [["Y", "2c", 0.25, 0.25, 0.2522], ["Cu", "2a", 0.75, 0.25, 0], ["Sb", "2b", 0.75, 0.25, 0.5], ["Sb", "2c", 0.25, 0.25, 0.8426]], "relaxed_in": "r²SCAN", "starting_structure": "a calculated one from the Materials Project"}, "ground_state": {"method": "r²SCAN", "program": "dft", "energy_above_hull_meV_per_atom": 0, "magnetic_order": "none"}, "notes_on_the_results": {"notes": ["By Löwdin's projections, Sb1's valence shell holds 1.66 s and 3.43 p electrons, of which the p orbital along the axis of Vzz holds 1.40 electrons, and the two across it 1.01 each on average; Sb2's valence shell holds 1.57 s and 4.02 p electrons, of which the p orbital along the axis of Vzz holds 1.34 electrons, and the two across it 1.34 each on average. These counts move charge from anions to cations, so they compare only between sites with like neighbours, and to about 0.03 electron. They can explain a change of tens of percent in a gradient, but no smaller one. In a few test crystals an s electron was worth about −19 mm/s of shift, and a p electron +1."]}, "run_times": {"this_property": ["r²SCAN single point with electric field gradients (8 atoms, 2,250 k-points): 10 s on 16 vCPUs (AMD EPYC).", "r²SCAN single point with electric field gradients (8 atoms, 1,024 k-points): 15 s on 4 vCPUs (AMD EPYC).", "r²SCAN single point (8 atoms, 486 k-points): 13 s on 4 vCPUs (AMD EPYC).", "Together these used 4.5 vCPU-minutes."]}}